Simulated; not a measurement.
{"formula": "LiRu2B2", "space_group": "P4/mbm", "property": "plasma frequency and Fermi velocity", "method": {"name": "r²SCAN", "program": "The DFT code and BoltzTraP2 26.3.1", "known_error": "In our tests on 28 metals, its plasma frequencies missed the measured ones by 13% in the median and were mostly too high, most of all in the magnets Fe and FeSn, at 1.7 and 2.6 times the measured."}, "notes": ["BoltzTraP2 interpolated the bands from 520 irreducible k-points. The sums over the Fermi surface are at 300 K, without spin–orbit coupling. The plasma frequency is Drude's, unscreened. All electrons are taken to have one mean free path λ, which isn't calculated. Correlations that make electrons heavier are left out."], "values": {"plasma_frequency_eV": 3.72, "rms_fermi_velocity_1e5_m_per_s": 3.54, "resistivity_times_mean_free_path_1e-16_ohm_m2": 14.3, "lowest_plasma_frequency_eV": 3.56, "highest_plasma_frequency_eV": 3.81, "resistivity_times_mean_free_path_along_best_axis_1e-16_ohm_m2": 14.1, "resistivity_times_mean_free_path_along_worst_axis_1e-16_ohm_m2": 14.7}, "structure": {"cell": {"a": 5.774, "c": 2.87}, "sites": [["Li", "2a", 0, 0, 0], ["Ru", "4h", 0.1708, 0.6708, 0.5], ["B", "4g", 0.3816, 0.8816, 0]], "relaxed_in": "r²SCAN", "starting_structure": "a calculated one from the Open Quantum Materials Database"}, "ground_state": {"method": "r²SCAN", "program": "dft", "energy_above_hull_meV_per_atom": 0, "magnetic_order": "none"}, "notes_on_the_results": {"notes": ["The plasma frequency is 3.81 eV in the ab plane and 3.56 along c, with a root mean square of 3.72. On their own k-mesh, these sums have 0.41 states per eV and atom at the Fermi level.", "The resistivity times λ is 14.1 × 10⁻¹⁶ Ω m² in the ab plane and 14.7 along c, with a harmonic mean of 14.3."]}, "run_times": {"this_property": ["r²SCAN single point with band energies (10 atoms, 448 k-points, bands at 90 k-points): 15 s on 4 vCPUs (Intel Xeon).", "r²SCAN single point with band energies, 4 runs (10 atoms, 448 k-points): from 6 s (bands at 520 k-points) to 12 s (bands at 320 k-points) on 16 vCPUs (Intel Xeon), summing to 36 s.", "BoltzTraP2, band interpolation and Boltzmann transport, 3 runs (10 atoms, 5 bands): from 4 s (90 irreducible k-points) to 8 s (520 irreducible k-points) on 4 vCPUs (Intel Xeon), summing to 17 s.", "Together these used 12 vCPU-minutes."]}}